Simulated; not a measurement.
{"formula": "K2Pb(SO4)2", "space_group": "R-3m", "property": "point defect", "of": {"defect": "interstitial H"}, "method": {"name": "DD-RSH-CAM supercell at one k-point, with the atoms held where r²SCAN left them after a search in PBEsol, and corrected for its size", "program": "VASP 6.6.1, with our DFT code for the band gap and the permittivities, and pydefect 0.10.1 for the correction", "known_error": "Hydrogen's levels were 0.13 eV from measured ones on average in eight semiconductors, though in wide gaps it came out deep where a shallow state is also seen."}, "notes": ["Charges from +1 to −1 were calculated, in a supercell of 78 atoms whose images lie 10.9 Å apart. There, at one mean-value k-point, away from Γ, VASP relaxed eleven defect structures with PBEsol, and then, with r²SCAN, the best at each charge that the defect held. A relaxation stops, often at its first step in the second functional, once it is predicted to gain under 4 meV more in the first or 8 meV in the second, and that gain is counted. One that runs out of steps may have up to 50 meV left. The size correction (after Kumagai and Oba) uses a static permittivity of 8 to 45 by axis.", "Only its likeliest places were calculated, so a lower one may have been missed. Only the nearest neighbours are listed, so longer bonds may be left out.", "In our tests on nine oxides of Zn, Cd or main-group metals, DD-RSH-CAM's gap was always wider than the measured one, by 0.7 eV on average. So this gap may be too wide, and levels may lie nearer one edge or both than is given.", "The remaining notes are on the crystal's structure and ground state.", "The gap in r²SCAN is typically 20 to 30% too narrow, by our tests.", "With spin–orbit coupling a gap in r²SCAN is usually too narrow, so it needn't be nearer the real one than the gap without."], "caution": "Some of these results are doubtful; see the notes after them.", "structure": {"cell": {"a": 5.495, "c": 20.831}, "sites": [["K", "6c", 0, 0, 0.2019], ["Pb", "3a", 0, 0, 0], ["S", "6c", 0, 0, 0.4022], ["O", "6c", 0, 0, 0.3315], ["O", "18h", 0.1471, 0.8529, 0.5734]], "relaxed_in": "r²SCAN", "starting_structure": "a measured one from the Crystallography Open Database"}, "values": {"host_band_gap_eV": 8.11, "stable_charges": [1, -1], "transition_levels": [{"charges": "+1/-1", "above_valence_band_eV": 5.59, "below_conduction_band_eV": 2.52}]}, "ground_state": {"method": "r²SCAN", "program": "our DFT code", "energy_above_hull_meV_per_atom": 0, "magnetic_order": "none"}, "notes_on_the_results": {"notes": ["VASP then ran DD-RSH-CAM on three of the defect's structures and on the perfect cell, with the atoms held. Those are the states that were stable in r²SCAN or might become so, and the hybrid hasn't tested any other charge. The valence-band top is the perfect cell's highest level, moved by r²SCAN's step from its k-point to the true top, and the gap of 8.1 eV is DD-RSH-CAM's by our DFT code. These values leave out spin–orbit coupling, which narrows the ground state's gap by 0.72 eV. DD-RSH-CAM's share of exact exchange falls from 100% at short range to 35% at long range, which is the inverse of the crystal's electronic permittivity, and is half way between at 0.3 Å.", "As the Fermi level rises through the gap, the defect's charge goes from +1 to −1. (+1/−1) lies 5.59 eV above the valence-band top and 2.52 eV below the conduction-band bottom. It takes more than one electron at once (negative U), and there the charge 0 lies 0.97 eV higher.", "Counting from the valence-band top, the study from r²SCAN's energies, in HSE06's gap of 6.1 eV, has (+1/−1) at 4.18 eV. That puts (+1/−1) 1.89 eV below HSE06's conduction-band bottom.", "At a charge of +1, it has 2 O at 1.11 to 1.34 Å. At a charge of −1, it has 1 Pb at 1.87 Å, 1 O at 2.25 Å, 2 S at 2.50 to 2.56 Å and 1 K at 2.68 Å, and one O atom has moved 0.8 Å away from it.", "At a charge of +1, DD-RSH-CAM leaves a force of 0.8 eV/Å, net of any in the perfect cell, on an atom, so that state might gain up to some tenths of an eV by relaxing.", "The remaining notes are on the crystal's structure and ground state.", "Learned potentials relaxed some other structures of this formula and put them higher, and DFT didn't calculate them, so one may still be lower."]}, "run_times": {"this_property": ["Our DFT code, r²SCAN DFPT permittivity and Born charges with their ground state (13 atoms, 108 k-points, further k-points of its own for the field's response): 16 s on 16 vCPUs (AMD EPYC).", "Our DFT code, RPA@r²SCAN dielectric matrix at one q-point with its ground state (13 atoms, 4 k-points, 757 empty bands, 150 eV screening cutoff): 12 s on 16 vCPUs (AMD EPYC).", "Our DFT code, DD-RSH-CAM single point (13 atoms, 36 k-points): 28 s on 16 vCPUs (AMD EPYC).", "Our DFT code, DD-RSH-CAM's screened stand-in single point with band energies (13 atoms, 36 k-points, bands at 3 k-points): 38 s on 16 vCPUs (AMD EPYC).", "Our DFT code, r²SCAN single point, 2 runs (13 atoms): 7 s (108 k-points) and 9 s (245 k-points) on 4 vCPUs (AMD EPYC).", "Our DFT code, HSE06 single point with band energies (13 atoms, 36 k-points, bands at 3 k-points): 33 s on 16 vCPUs (AMD EPYC).", "Our DFT code, r²SCAN single point with band energies (13 atoms, 108 k-points, bands at 4 k-points): 6 s on 4 vCPUs (AMD EPYC).", "Our DFT code, r²SCAN DFPT Γ-point phonons, permittivity and Born charges with their ground state (13 atoms, 108 k-points, further k-points of its own for the field's response): 24 s on 16 vCPUs (AMD EPYC).", "pydefect, finite-size charge corrections, 13 runs: 2 to 4 s each on 4 vCPUs, summing to 35 s.", "Its runs, timed or not, include those on the perfect crystal, and the semilocal search for the defect's structures."]}}